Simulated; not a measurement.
{"formula": "AgPb2NpO8", "space_group": "C2/m", "property": "band gap", "method": {"name": "HSE06, without phonons or spin–orbit coupling", "program": "dft", "known_error": "We have no test on such magnets, and in our tests on four magnetic dioxides of actinides HSE06 missed the measured gap by 0.3 eV on average."}, "notes": ["Whether the gap is direct is judged in the zone of the magnetic cell, which is twice as large as the crystal's primitive cell and folds its bands.", "Spin–orbit coupling, which is left out, may narrow or close this gap.", "In our tests on 186 insulators with lead, it took 0.3 eV off the gap in the median, and up to 1.4.", "HSE06 with spin–orbit coupling isn't set up here for magnets.", "The remaining notes are on the crystal's structure and ground state.", "A partly filled 5f shell has several states in r²SCAN, and a calculation can end in one that is up to 0.1 eV per atom above the lowest, with another gap and another ranking of the magnetic orders.", "The ground state's moments on neptunium are the spins alone, without the orbital moments that spin–orbit coupling brings. The real moments on neptunium, and their order, may be quite different, or they may vanish.", "r²SCAN puts the filled 5f levels of neptunium too high and the empty ones too low, which can close a gap.", "Without a U, r²SCAN can turn an insulating oxide or halide with moments into a metal.", "r²SCAN can give a metal moments that are too large, or that the real one lacks, and can choose the wrong order."], "caution": "The crystal's structure or ground state is in some doubt; see the notes after the results.", "values": {"band_gap_eV": 0.87, "gap_type": "indirect", "least_direct_gap_eV": 1.08, "band_gap_with_spin_orbit_eV": null}, "structure": {"cell": {"a": 7.282, "b": 7.084, "c": 6.715, "beta": 95.1}, "sites": [["Ag", "2a", 0, 0, 0], ["Pb", "4i", 0.4761, 0, 0.2439], ["Np", "2c", 0, 0, 0.5], ["O", "4g", 0, 0.3024, 0], ["O", "4h", 0, 0.3074, 0.5], ["O", "4i", 0.177, 0, 0.2582], ["O", "4i", 0.2045, 0, 0.692]], "relaxed_in": "r²SCAN", "starting_structure": "a calculated one from the Alexandria database"}, "ground_state": {"method": "r²SCAN", "program": "dft", "energy_above_hull_meV_per_atom": 58, "band_gap_eV": 0.0, "band_gap_with_spin_orbit_eV": 0.0, "magnetic_order": "antiferromagnetic", "kind_of_order_is_decided_in_this_method": false}, "notes_on_the_results": {"notes": ["The structure was relaxed as a metal's, since r²SCAN leaves it no gap.", "The remaining notes are on the crystal's structure and ground state.", "The magnetic order is undecided, since the lowest states are too close to rank with confidence."]}, "run_times": {"this_property": ["HSE06 single point with band energies, 2 runs (24 atoms, 64 k-points, bands at 6 k-points, spin-polarised): 16 to 21 min each on 32 vCPUs (Intel Xeon).", "PBEsol+U single point, 2 runs (24 atoms, 8 k-points, spin-polarised): 31 to 45 s each on 4 vCPUs (Intel Xeon).", "PBEsol+U search for the lowest filling of the orbitals (24 atoms, 8 k-points, spin-polarised, light settings): 66 s on 4 vCPUs (Intel Xeon).", "Together these used 20 vCPU-hours."]}}